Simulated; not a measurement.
{"material": "amorphous Ge₄₅Sb₁₇Se₂₈Te₁₀", "nominal_atomic_percent": {"Ge": 45.0, "Sb": 17.0, "Se": 28.0, "Te": 10.0}, "how_its_cells_were_made": "A learned potential (a NEP) cooled 6 melts of about 100 atoms (starting temperature 1200 K) at 0.7 K/ps, under 0.3 GPa, and another, PET-MAD, annealed them. VASP, in r²SCAN+rVV10 without spin, then relaxed each glass's atoms and volume at 0 K. The melts were cooled under a load, which was chosen to bring six trial glasses near their measured densities. So fast a quench leaves more disorder than a real glass has, and the composition may really crystallise or unmix.", "cell": "Number 3 of 6. One cell's values scatter about the glass's.", "atoms_in_the_cell": {"Ge": 44, "Sb": 16, "Se": 27, "Te": 10}, "structure": {"method": "A learned potential's quench, last relaxed in r²SCAN+rVV10 by our DFT code.", "cubic_cell_side_angstrom": 13.937, "positions_angstrom": {"Ge": [[13.55, 6.79, 10.71], [5.12, 6.86, 7.52], [11.31, 6.66, 9.68], [5.85, 9.61, 0.64], [3.57, 2.72, 12.86], [2.9, 6.05, 4.92], [11.85, 10.64, 3.01], [1.85, 11.3, 0.15], [13.66, 2.43, 8.61], [7.06, 10.73, 4.76], [12.98, 12.94, 8.59], [2.39, 1.0, 0.43], [10.36, 10.47, 9.62], [8.05, 10.67, 12.06], [6.41, 3.38, 6.02], [5.04, 7.27, 5.08], [10.45, 3.46, 7.5], [0.83, 11.27, 5.48], [8.17, 2.69, 2.77], [11.37, 7.24, 7.3], [5.96, 3.69, 3.55], [2.37, 9.13, 11.49], [9.65, 3.62, 1.0], [8.35, 2.2, 6.98], [10.74, 4.63, 4.37], [9.59, 0.15, 10.43], [4.67, 12.07, 11.18], [2.81, 7.58, 8.1], [13.53, 8.49, 13.89], [5.63, 0.89, 6.18], [5.02, 4.38, 7.76], [7.65, 12.71, 13.51], [3.48, 4.4, 1.8], [5.59, 3.36, 10.07], [7.42, 0.37, 3.15], [13.71, 12.5, 1.06], [13.48, 6.01, 6.67], [1.0, 4.48, 8.08], [13.03, 0.13, 3.1], [6.48, 5.35, 13.18], [8.22, 8.98, 3.28], [12.32, 2.03, 6.56], [10.75, 4.24, 9.81], [3.22, 10.83, 6.2]], "Sb": [[9.37, 5.7, 6.38], [13.33, 4.34, 4.61], [2.08, 5.91, 10.07], [2.81, 3.69, 6.27], [9.98, 8.36, 11.31], [7.96, 6.91, 9.77], [1.3, 7.83, 5.97], [13.72, 10.5, 7.85], [6.44, 9.02, 8.51], [7.07, 6.45, 3.55], [11.03, 9.98, 7.0], [4.57, 9.7, 4.18], [13.72, 3.81, 0.45], [13.37, 6.1, 2.33], [3.78, 12.73, 1.34], [9.12, 5.31, 12.94]], "Se": [[11.55, 2.28, 0.64], [5.9, 3.03, 13.48], [11.35, 12.55, 4.22], [11.74, 11.11, 0.63], [2.64, 4.85, 13.42], [8.75, 3.66, 10.99], [10.63, 8.7, 3.74], [3.13, 9.92, 8.55], [7.8, 12.25, 1.96], [10.37, 5.62, 2.19], [2.3, 8.89, 0.12], [0.2, 9.97, 3.47], [5.69, 6.43, 11.18], [11.15, 0.05, 7.49], [2.14, 6.33, 2.64], [7.91, 13.93, 5.64], [5.25, 13.48, 13.21], [5.68, 9.87, 12.02], [10.02, 2.37, 4.26], [12.88, 6.19, 12.93], [3.36, 2.3, 10.55], [13.74, 9.15, 11.31], [7.98, 9.09, 6.46], [8.31, 11.84, 9.79], [0.94, 0.38, 8.92], [2.21, 11.68, 11.66], [8.93, 0.59, 12.85]], "Te": [[12.55, 2.76, 10.95], [1.51, 2.44, 2.47], [1.23, 13.68, 4.72], [5.38, 6.83, 1.18], [8.5, 9.02, 0.69], [11.86, 12.28, 10.92], [4.9, 1.04, 3.49], [6.94, 1.14, 8.98], [4.48, 12.81, 7.42], [0.22, 0.34, 13.06]]}}, "density": {"method": "The volume that VASP's r²SCAN+rVV10 gave after the learned potential's quench.", "known_error": "It was about 4% under the measured density in 32 chalcogenide glasses and films.", "g_per_cm3": 5.25}, "thermal_conductivity": {"method": "Calculated by the harmonic theory of Allen and Feldman, in r²SCAN+rVV10 without spin, by our plane-wave PAW DFT code. That relaxed the cell's atoms again at its volume, to 0.003 eV/Å, and found its force constants by perturbation theory, at 300 eV and Γ. They were interpolated to 4×4×4 wavevectors, with the long-ranged forces of the Born charges. A mode's diffusivity sums its couplings to the others by the heat flux, and we gave that sum's delta function a Gaussian's standard deviation of 0.41 meV, which is four spacings of the lower half of the modes. The modes have Bose–Einstein statistics, and the structure is frozen at every temperature. Anharmonicity, the long free paths of sound waves, any electrons' heat and a film's interfaces are left out.", "known_error": "It usually reads low, and it failed its check on changes. For about 35 chalcogenide glasses and films at room temperature, it gave a median of about 0.75 of the measured value, and 0.6 to 1.15 for eight in ten. Most bulk selenides read about 0.7, as did Ge₂Sb₂Te₅, the best-measured film, while one laboratory's films and two Te-rich glasses mostly read high. It followed the changes among bulk Ge–Ga–Se glasses, but among like tellurides it did worse than assuming none. Other temperatures are unchecked, and many such glasses soften or crystallise below 600 K.", "at_300_k_w_per_m_k": 0.174, "along_x_y_and_z_at_300_k_w_per_m_k": [0.178, 0.163, 0.181], "by_temperature_w_per_m_k": {"100 K": 0.158, "150 K": 0.167, "200 K": 0.171, "250 K": 0.173, "300 K": 0.174, "400 K": 0.175, "500 K": 0.176, "600 K": 0.176}}, "dielectric_response": {"method": "Perturbation theory in r²SCAN+rVV10 by our DFT code, on one shifted k-point, with the ions' part from the harmonic modes at Γ. One soft mode can dominate that part in a cell.", "known_error": "These weren't checked against measurements, and defect levels in a quenched cell's gap can inflate them. In 99 chalcogenide cells the electronic constant was a median 6% above that of a method in VASP, and the static one 9%. In this cell, the program warned that the k-points may be too few for this response.", "electronic_dielectric_constant": 18.7, "static_dielectric_constant": 28.0, "mean_born_charges_e": {"Ge": 1.61, "Sb": 0.57, "Se": -2.16, "Te": -2.13}}, "run_times": ["r²SCAN+rVV10 relaxation, perturbation theory with a field and Allen–Feldman sums in our DFT code (97 atoms): 921 s on 16 vCPUs (AMD EPYC)."]}